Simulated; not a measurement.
{"material": "amorphous Si₉₅H₅ at 2.312 g/cm³", "nominal_atomic_percent": {"H": 5.0, "Si": 95.0}, "how_its_cells_were_made": "Learned potentials (NEPs) cooled 6 melts of about 104 atoms (starting temperature 1900 to 2200 K) at 4.1 to 300 K/ps, at the stated density. Of several coolings of each, the amorphous one of lowest energy was annealed by the learned potential PET-MAD. The amorphous ones were 5 from NEP89 and 1 from the NEP fitted to PBEsol. VASP, in r²SCAN+rVV10 without spin, then relaxed each glass's atoms at 0 K. Springs hindered gas molecules from forming while it was hot. The density is an input. So fast a quench leaves far more dangling bonds than a real film has, and the composition may really crystallise or unmix.", "cell": "Number 5 of 6. One cell's values scatter about the glass's.", "atoms_in_the_cell": {"H": 6, "Si": 99}, "structure": {"method": "A learned potential's quench, last relaxed in r²SCAN+rVV10 by our DFT code.", "cubic_cell_side_angstrom": 12.602, "positions_angstrom": {"H": [[0.5, 8.37, 6.3], [8.42, 11.82, 10.81], [5.14, 5.03, 9.89], [5.83, 3.61, 0.13], [9.99, 8.96, 8.56], [11.63, 5.95, 6.31]], "Si": [[5.91, 2.81, 7.23], [12.21, 9.57, 6.48], [10.38, 9.3, 5.11], [0.25, 11.38, 5.1], [11.8, 6.14, 12.59], [4.56, 8.13, 2.35], [0.53, 12.19, 0.26], [3.23, 4.07, 11.19], [3.12, 1.16, 9.38], [7.5, 7.89, 11.88], [0.23, 0.6, 6.58], [5.87, 11.64, 9.0], [8.3, 3.88, 4.65], [0.58, 8.26, 9.8], [1.75, 9.99, 3.93], [6.94, 12.04, 10.96], [10.73, 0.54, 7.72], [5.0, 12.46, 5.99], [7.05, 9.7, 8.6], [5.14, 4.42, 3.11], [0.18, 10.23, 8.6], [9.33, 0.46, 4.54], [6.08, 3.07, 4.89], [8.25, 4.92, 10.42], [6.73, 5.01, 7.31], [3.25, 7.08, 6.6], [9.51, 7.01, 2.7], [7.19, 10.0, 4.48], [7.89, 12.14, 1.39], [3.73, 10.38, 2.8], [8.88, 7.68, 5.85], [5.73, 6.63, 3.86], [10.47, 2.32, 11.92], [1.01, 7.55, 0.78], [5.48, 2.28, 2.0], [7.51, 1.83, 0.93], [4.89, 10.4, 4.82], [2.56, 4.59, 9.02], [0.22, 8.94, 2.45], [2.2, 5.48, 5.21], [4.11, 5.93, 12.24], [11.97, 4.09, 11.53], [4.44, 2.08, 11.13], [2.94, 6.57, 1.52], [3.69, 2.89, 7.85], [8.88, 12.17, 6.65], [6.2, 11.02, 0.28], [3.04, 9.26, 5.83], [5.55, 6.79, 6.18], [9.29, 10.0, 9.38], [9.52, 10.45, 0.95], [2.47, 6.93, 8.84], [0.4, 2.82, 6.14], [3.88, 7.67, 10.63], [9.54, 2.96, 1.39], [6.13, 8.02, 10.0], [3.82, 1.31, 0.66], [10.03, 6.19, 9.46], [2.46, 11.05, 11.79], [2.83, 4.79, 3.03], [4.06, 11.6, 0.81], [8.67, 2.65, 10.36], [2.66, 0.2, 6.55], [2.0, 8.77, 11.59], [10.84, 11.38, 3.9], [9.86, 2.63, 8.38], [11.15, 7.6, 10.9], [1.31, 2.99, 11.75], [12.05, 3.57, 4.15], [10.03, 6.19, 7.17], [9.89, 5.38, 1.15], [11.29, 4.26, 9.33], [2.87, 1.4, 4.36], [8.92, 4.2, 6.86], [7.35, 12.22, 3.63], [0.58, 3.53, 8.36], [5.94, 4.98, 0.76], [11.04, 11.63, 9.45], [12.45, 5.8, 4.86], [0.88, 1.68, 9.86], [6.77, 1.71, 11.3], [9.97, 2.57, 3.65], [7.99, 5.74, 12.52], [11.82, 0.47, 11.13], [6.77, 0.54, 7.39], [11.45, 7.67, 3.79], [1.42, 2.81, 2.99], [2.34, 10.69, 7.63], [5.37, 1.05, 4.02], [9.45, 9.15, 11.55], [3.54, 11.47, 9.5], [8.26, 9.02, 2.46], [6.41, 8.84, 1.05], [8.03, 6.2, 4.21], [6.36, 5.76, 9.41], [6.96, 8.72, 6.51], [11.68, 10.88, 1.73], [2.66, 3.21, 5.81], [1.52, 1.63, 0.99]]}}, "density": {"method": "It's an input.", "g_per_cm3": 2.31}, "pressure": {"method": "The static pressure at that density, in r²SCAN+rVV10 by our DFT code.", "known_error": "It was within 1.5 GPa of VASP's in 19 films. It depends on the quench, and isn't a prediction of a deposited film's stress.", "gpa": 1.4}, "thermal_conductivity": {"method": "Calculated by the harmonic theory of Allen and Feldman, in r²SCAN+rVV10 without spin, by our plane-wave PAW DFT code. That relaxed the cell's atoms again at its volume, to 0.003 eV/Å, and found its force constants by perturbation theory, at 500 eV and the k-point (¼, ¼, ¼). They were interpolated to 4×4×4 wavevectors. The long-ranged forces of the Born charges are left out in this cell, where the filled and empty levels at that k-point, which may be a defect's, lie within 0.5 eV, and the levels there are smeared by 0.05 eV. A mode's diffusivity sums its couplings to the others by the heat flux, and we gave that sum's delta function a Gaussian's standard deviation of 1.1 meV, which is four spacings of the lower half of the modes. The modes have Bose–Einstein statistics, and the structure is frozen at every temperature. Anharmonicity, the long free paths of sound waves, any electrons' heat and a film's interfaces are left out.", "known_error": "It failed its check, and can read far too low. For 17 films of silicon nitride, silicon and carbon at room temperature, it gave a median 0.7 of the measured value, and 0.4 to 1.0 for eight in ten. It told them apart no better than one constant does. Hydrogenated silicon came out at a third of the measured value, and a bulk diamond-like carbon at under a tenth. Three carbon films read 0.8 to 1.5 at room temperature, and 0.4 to 0.9 at 100 K.", "cautions": ["Some of these results are doubtful; see the notes after them."], "at_300_k_w_per_m_k": 0.751, "along_x_y_and_z_at_300_k_w_per_m_k": [0.809, 0.725, 0.718], "by_temperature_w_per_m_k": {"100 K": 0.46, "150 K": 0.598, "200 K": 0.676, "250 K": 0.722, "300 K": 0.751, "400 K": 0.782, "500 K": 0.798, "600 K": 0.807}, "notes_on_the_results": {"cautions": ["In this cell, halving or doubling the Gaussian changes the value at 300 K by 13%.", "In this cell, halving or doubling the Gaussian changes the value at 100 K by 19%."]}}, "run_times": ["r²SCAN+rVV10 relaxation, perturbation theory and Allen–Feldman sums in our DFT code (105 atoms): 1,450 s on 16 vCPUs (AMD EPYC)."]}